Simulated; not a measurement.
{"formula": "Mg5CrSe6", "space_group": "C2/m", "property": "effective masses", "method": {"name": "r²SCAN without spin–orbit coupling or phonons, as the bare bands' conductivity masses, averaged over each edge's carriers at 300 K", "program": "The DFT code and BoltzTraP2 26.3.1"}, "notes": ["A carrier's mass is the harmonic mean over directions.", "The distance to the next band is the least at one k-point, among the states within 0.1 eV of the edge.", "The moments are held in their order, which a real crystal may have lost at 300 K. Another order, even of nearly the same energy, can halve or double a heavy mass.", "The remaining notes are on the crystal's structure and ground state.", "r²SCAN can choose the wrong magnetic order, or give one to a crystal that really has none.", "r²SCAN puts the magnetic metals Cr, Fe and Co too low in energy beside many of their compounds, so this crystal's energy above the hull may be too high."], "caution": "Some of these results are doubtful; see the notes after them.", "values": {"electron_mass_mₑ": 3.6, "electron_masses_by_direction_mₑ": {"along b": 2.5, "along [101]": 3.4, "along [10−1]": 7.4}, "electron_density_of_states_mass_mₑ": 4.1, "effective_density_of_conduction_states_at_300_K_per_cm3": 2.1e+20, "distance_to_the_next_conduction_band_of_its_spin_eV": 0.82, "hole_mass_mₑ": 1.5, "hole_masses_by_direction_mₑ": {"along b": 0.84, "at 18° from the normal to the ab plane": 1.4, "at 18° from a": 20}, "hole_density_of_states_mass_mₑ": 2.7, "effective_density_of_valence_states_at_300_K_per_cm3": 1.1e+20, "distance_to_the_next_valence_band_of_its_spin_eV": 1.14}, "structure": {"cell": {"a": 6.655, "b": 11.627, "c": 6.652, "beta": 108.62}, "sites": [["Mg", "2a", 0, 0, 0], ["Mg", "4g", 0, 0.3332, 0], ["Mg", "4h", 0, 0.1682, 0.5], ["Cr", "2d", 0, 0.5, 0.5], ["Se", "4i", 0.2593, 0, 0.741], ["Se", "8j", 0.2543, 0.3341, 0.7522]], "relaxed_in": "r²SCAN", "starting_structure": "a calculated one from the Alexandria database"}, "ground_state": {"method": "r²SCAN", "program": "dft", "energy_above_hull_meV_per_atom": 45, "magnetic_order": "antiferromagnetic"}, "notes_on_the_results": {"notes": ["The gap of these bands, 0.33 eV, is well under HSE06's, 1.71, but HSE06 can overstate the gaps of such compounds, so either may be the nearer.", "The real crystal may be a metal, without these band edges.", "The magnetic cell is twice as large as the crystal's primitive cell. That folds the bands, so the next band can be the same one, brought from another wavevector.", "The remaining notes are on the crystal's structure and ground state.", "Without a U, the gap in r²SCAN of a compound with moments on an open d shell can be several times too narrow."], "on_the_method": {"known_error": "We have no test on magnets or on bands as narrow as its electrons', whose masses depend strongly on the functional, and whose real carriers often hop as small polarons."}}, "run_times": {"this_property": ["r²SCAN single point with band energies, 6 runs (24 atoms, 256 k-points, spin-polarised): from 54 s (bands at 2 k-points) to 3.9 min (bands at 320 k-points) on 16 vCPUs (AMD EPYC), summing to 14 min.", "BoltzTraP2, band interpolation and Boltzmann transport (24 atoms, 4 bands, 468 irreducible k-points): 4 s on 4 vCPUs (Intel Xeon).", "Together these used 3.8 vCPU-hours."]}}